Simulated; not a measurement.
{"formula": "Ra2MgPaO6", "space_group": "Fm-3m", "property": "relaxed structure and formation energy", "method": {"name": "r²SCAN", "program": "dft", "known_error": "On compounds of Pa to Cm in our tests, with or without rVV10, it missed over 50 measured formation enthalpies by 0.07 to 0.08 eV per atom and 147 volumes by 2.2% on average."}, "notes": ["A learned potential took the relaxation's first steps, and DFT finished it. No distortion of lower symmetry was looked for, except any that an order of spins or orbitals brings, so the crystal may be unstable against one.", "The values with spin–orbit coupling rest on a further run, with no atom moved and the spins started along c. All the others leave it out. With Pa to Cm we haven't tested the coupling's effect on the formation energy against measurement, and it can differ much between functionals and between programs.", "The hull is built from a list of measured and predicted phases of these elements, in the same method. Most of those were relaxed by a learned potential and then loosely by DFT, which in a few left the potential's cell as it was.", "In our tests the cohesive energies of Th to Cm missed by up to 1 eV per atom.", "The states at the Fermi level are averaged over about 0.1 eV.", "The formation energy is relative to bcc Ra, hcp Mg, tetragonal Pa and O₂ molecules.", "Our list of phases has no other structure of this formula, so none was compared.", "Nearly all the compounds of Ra from which the hull is built are copies of like elements' compounds, so a missing competing phase is likelier than usual.", "Few compounds of Pa have been made, so a missing competing phase is likelier than usual.", "Radium and protactinium have no stable isotopes, so this crystal is radioactive.", "Without a U, r²SCAN can turn an insulating oxide or halide with moments into a metal.", "r²SCAN can give a metal moments that are too large, or that the real one lacks, and can choose the wrong order."], "caution": "Some of these results are doubtful; see the notes after them.", "values": {"formation_energy_eV_per_atom": -3.105, "energy_above_hull_meV_per_atom": 35, "cohesive_energy_eV_per_atom": 5.91, "band_gap_eV": 0.0, "states_at_fermi_level_per_eV_per_atom": 0.7, "unenhanced_sommerfeld_coefficient_mJ_per_K2_per_mol_of_atoms": 1.66, "density_g_per_cm3": 8.5, "volume_Å3_per_atom": 15.7, "magnetic_order": "ferromagnetic", "kind_of_order_is_decided_in_this_method": true, "net_moment_μB_per_formula_unit": 1.0, "formation_energy_with_spin_orbit_eV_per_atom": -3.138, "band_gap_with_spin_orbit_eV": 0.0, "dimensions_of_bonding": 3, "is_polar": false, "nearest_neighbours_Å": {"Mg–O": 2.13, "Pa–O": 2.15, "Ra–O": 3.03}, "neighbours": {"Ra": "12 O at 3.03 Å [RaO₁₂ cuboctahedron]", "Mg": "6 O at 2.13 Å [MgO₆ octahedron]", "Pa": "6 O at 2.15 Å [PaO₆ octahedron]", "O": "1 Mg at 2.13 Å, 1 Pa at 2.15 Å and 4 Ra at 3.03 Å"}, "shortest_distances_of_other_pairs_Å": {"Ra–Mg": 3.71, "Ra–Pa": 3.71}, "lowest_mixture_of_other_formulas": [{"formula": "Ra2Pa2O7", "space_group": "Imma", "share_of_atoms": 0.55, "formation_energy_eV_per_atom": -3.631, "structure_is_by_analogy": true}, {"formula": "MgO", "space_group": "Fm-3m", "share_of_atoms": 0.2, "formation_energy_eV_per_atom": -2.973, "structure_is_from": "the Materials Project"}, {"formula": "RaO2", "space_group": "I4/mmm", "share_of_atoms": 0.15, "formation_energy_eV_per_atom": -1.966, "structure_is_by_analogy": true}, {"formula": "RaO", "space_group": "Fm-3m", "share_of_atoms": 0.1, "formation_energy_eV_per_atom": -2.527, "structure_is_by_analogy": true}], "energy_above_that_mixture_meV_per_atom": 35}, "structure": {"cell": {"a": 8.563}, "sites": [["Ra", "8c", 0.25, 0.25, 0.25], ["Mg", "4a", 0, 0, 0], ["Pa", "4b", 0.5, 0.5, 0.5], ["O", "24e", 0.2488, 0, 0]], "relaxed_in": "r²SCAN", "before_relaxation": {"source": "a guess, made by putting other elements into another crystal's structure, with its cell estimated from like compounds, by learned potentials and a fit to DFT's volumes", "space_group": "Fm-3m", "cell": {"a": 8.583}, "sites": [["Ra", "8c", 0.25, 0.25, 0.25], ["Mg", "4a", 0, 0, 0], ["Pa", "4b", 0.5, 0.5, 0.5], ["O", "24e", 0.2473, 0, 0]]}}, "notes_on_the_results": {"notes": ["Through its 12 O, Ra shares faces with 6 Ra, 4 Mg and 4 Pa, and corners with 12 Ra. Through its 6 O, Mg shares faces with 8 Ra, and corners with 6 Pa. Through its 6 O, Pa shares faces with 8 Ra, and corners with 6 Mg.", "The relaxed crystal is itself among the listed phases, one built by analogy with a form of Ba₂MgUO₆.", "Its states at the Fermi level have no value with spin–orbit coupling, since the ground state and the further runs with it and without it don't all have the same net moment, which may or may not be the coupling's doing.", "The moments vanish in a run with spin–orbit coupling, so the magnetic order that is given may exist only without it."]}, "run_times": {"relaxation_and_ground_state": ["The learned potential PET-MAD, first guess at the structure, which DFT may not use (10 atoms): 12 s on 4 vCPUs (Intel Xeon).", "r²SCAN single point, 9 runs: from 9 s (10 atoms, 6×6×6 k-mesh, light settings) to 93 s (10 atoms, 6×6×6 k-mesh, spin-polarised, light settings) on 4 vCPUs (Intel Xeon), summing to 6.4 min.", "r²SCAN single point, 3 runs (20 atoms, 108 k-points, spin-polarised, light settings): 14 to 31 s each on 16 vCPUs (Intel Xeon), summing to 62 s.", "r²SCAN relaxation (10 atoms, 6×6×6 k-mesh, spin-polarised, 6 steps): 23 s on 16 vCPUs (Intel Xeon).", "r²SCAN single point with band energies (10 atoms, 8×8×8 k-mesh, bands at 68 k-points, spin-polarised): 17 s on 16 vCPUs (Intel Xeon).", "r²SCAN single point with band energies (10 atoms, 8×8×8 k-mesh, bands at 24 k-points, spin-polarised): 51 s on 4 vCPUs (Intel Xeon).", "r²SCAN single point with density of states (10 atoms, 5×5×5 k-mesh, 10×10×10 k-mesh for the density of states, spin-polarised): 32 s on 4 vCPUs (Intel Xeon).", "r²SCAN+SOC single point with density of states, 3 runs (10 atoms, 5×5×5 k-mesh, 10×10×10 k-mesh for the density of states): 2.5 to 3.6 min each on 16 vCPUs (Intel Xeon), summing to 8.7 min.", "Together these used 3.3 vCPU-hours."]}}